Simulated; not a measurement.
{"formula": "YPd5As", "space_group": "P4/mmm", "property": "plasma frequency and Fermi velocity", "method": {"name": "r²SCAN", "program": "The DFT code and BoltzTraP2 26.3.1", "known_error": "In our tests on 28 metals, its plasma frequencies missed the measured ones by 13% in the median and were mostly too high, most of all in the magnets Fe and FeSn, at 1.7 and 2.6 times the measured."}, "notes": ["BoltzTraP2 interpolated the bands from 405 irreducible k-points. The sums over the Fermi surface are at 300 K, without spin–orbit coupling. The plasma frequency is Drude's, unscreened. All electrons are taken to have one mean free path λ, which isn't calculated. Correlations that make electrons heavier are left out."], "values": {"plasma_frequency_eV": 3.2, "rms_fermi_velocity_1e5_m_per_s": 4.75, "resistivity_times_mean_free_path_1e-16_ohm_m2": 26.1, "lowest_plasma_frequency_eV": 3.08, "highest_plasma_frequency_eV": 3.42, "resistivity_times_mean_free_path_along_best_axis_1e-16_ohm_m2": 25.4, "resistivity_times_mean_free_path_along_worst_axis_1e-16_ohm_m2": 27.7}, "structure": {"cell": {"a": 4.08, "c": 7.109}, "sites": [["Y", "1a", 0, 0, 0], ["Pd", "1c", 0.5, 0.5, 0], ["Pd", "4i", 0, 0.5, 0.2924], ["As", "1d", 0.5, 0.5, 0.5]], "relaxed_in": "r²SCAN", "starting_structure": "a calculated one from the Alexandria database"}, "ground_state": {"method": "r²SCAN", "program": "dft", "energy_above_hull_meV_per_atom": 0, "magnetic_order": "none"}, "notes_on_the_results": {"notes": ["The plasma frequency is 3.08 eV in the ab plane and 3.42 along c, with a root mean square of 3.20. On their own k-mesh, these sums have 0.29 states per eV and atom at the Fermi level.", "The resistivity times λ is 25.4 × 10⁻¹⁶ Ω m² in the ab plane and 27.7 along c, with a harmonic mean of 26.1."]}, "run_times": {"this_property": ["r²SCAN single point with band energies, 2 runs (7 atoms, 384 k-points): 15 s (bands at 75 k-points) and 16 s (bands at 175 k-points) on 4 vCPUs (AMD EPYC).", "r²SCAN single point with band energies, 3 runs (7 atoms, 384 k-points): from 8 s (bands at 405 k-points) to 11 s (bands at 320 k-points) on 16 vCPUs (AMD EPYC), summing to 30 s.", "BoltzTraP2, band interpolation and Boltzmann transport, 3 runs (7 atoms, 3 bands): from 6 s (405 irreducible k-points) to 7 s (175 irreducible k-points) on 4 vCPUs (Intel Xeon), summing to 20 s.", "Together these used 11 vCPU-minutes."]}}